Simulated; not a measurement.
{"formula": "FeIBr", "space_group": "P-1", "property": "relaxed structure and formation energy", "method": {"name": "r²SCAN+U+rVV10 (U = 2.5 eV on Fe)", "program": "our DFT code", "known_error": "On oxides and halides with a U in our tests, it missed measured formation enthalpies by 0.03 eV per atom and volumes by 2% on average. Its competing phases and elements may have used any of our builds. Put on one zero, their energies agreed within 0.13 meV per atom in nine of ten, but about one magnetic run in fifty ended in another state."}, "notes": ["A learned potential took the relaxation's first steps, and DFT finished it. No distortion of lower symmetry was looked for, except any that an order of spins or orbitals brings, so the crystal may be unstable against one.", "The values with spin–orbit coupling rest on a further run, with no atom moved and the spins started along c. All the others leave it out. In our tests on six compounds, our DFT code and VASP differed by 0.01 eV per atom on average in the coupling's effect on the formation energy.", "The hull is built from a list of measured and predicted phases of these elements, in the same method. Most of those were relaxed by a learned potential and then loosely by DFT, which in a few left the potential's cell as it was.", "The energies of the metals with a U, and of O₂, F₂ and Cl₂, each have a shift that is fitted to measured formation enthalpies.", "The formation energy is relative to Fe's fitted energy, solid I₂ and solid Br₂.", "Our list of phases has no other structure of this formula, so none was compared.", "Its gap is called direct or indirect in the zone of the magnetic cell, which is twice as large as the crystal's primitive cell and folds its bands.", "In our tests on five chlorides and bromides, the gap in r²SCAN with a U was up to 1.5 eV too narrow.", "r²SCAN+U+rVV10 can choose the wrong magnetic order, or give one to a crystal that really has none.", "With a U, an order of the d orbitals can distort a crystal far more than it really does."], "caution": "Some of these results are doubtful; see the notes after them.", "values": {"formation_energy_eV_per_atom": -0.559, "energy_above_hull_meV_per_atom": 76, "band_gap_eV": 2.31, "gap_is_direct": true, "least_direct_gap_eV": 2.31, "density_g_per_cm3": 4.38, "volume_Å3_per_atom": 33.22, "magnetic_order": "antiferromagnetic", "kind_of_order_is_decided_in_this_method": true, "net_moment_μB_per_formula_unit": 0.0, "formation_energy_with_spin_orbit_eV_per_atom": -0.549, "band_gap_with_spin_orbit_eV": 2.26, "dimensions_of_bonding": 1, "is_polar": false, "nearest_neighbours_Å": {"Fe–Br": 2.48, "Fe–I": 2.66}, "neighbours": {"Fe": "2 Br at 2.48 Å and 2 I at 2.66 and 2.67 Å [FeBr₂I₂ tetrahedron, angles 102 to 116°]", "I": "2 Fe at 2.66 and 2.67 Å (78° apart)", "Br": "2 Fe at 2.48 Å (111° apart)"}, "shortest_distances_of_other_pairs_Å": {"Fe–Fe": 3.37}, "lowest_mixture_of_other_formulas": [{"formula": "FeBr2", "space_group": "P-3m1", "share_of_atoms": 0.5, "formation_energy_eV_per_atom": -0.838, "structure_is_from": "the Materials Project"}, {"formula": "FeI2", "space_group": "C2/m", "share_of_atoms": 0.5, "formation_energy_eV_per_atom": -0.431, "structure_is_from": "the Materials Project"}], "energy_above_that_mixture_meV_per_atom": 76}, "structure": {"cell": {"a": 4.078, "b": 7.26, "c": 7.884, "alpha": 117.21, "beta": 103.59, "gamma": 91.53}, "sites": [["Fe", "2i", 0.0784, 0.2603, 0.1549], ["I", "2i", 0.1436, 0.9473, 0.2411], ["Br", "2i", 0.357, 0.5192, 0.7284]], "relaxed_in": "r²SCAN+U+rVV10 (U = 2.5 eV on Fe)", "before_relaxation": {"source": "a calculated one from the Alexandria database", "space_group": "C2/m", "cell": {"a": 15.893, "b": 4.063, "c": 7.634, "beta": 113.45}, "sites": [["Fe", "4i", 0.0562, 0, 0.4187], ["I", "4i", 0.1201, 0, 0.7909], ["Br", "4i", 0.3828, 0, 0.6739]]}}, "notes_on_the_results": {"notes": ["The crystal's relaxation began in space group C2/m with 6 atoms in the primitive cell, and didn't keep that symmetry.", "Through its 2 I and 2 Br, Fe shares an edge with 1 Fe, and corners with 2 Fe (Fe–Br–Fe 111°).", "The strongest bonds, judged by their lengths, form chains, and the shortest contact between those is Fe–Br at 3.87 Å.", "Occupations of the d shells' natural orbitals, out of 1 for each spin, with U = 2.5 eV on Fe: Fe, majority 1.00 × 5 and minority 0.99, 0.11, 0.10, 0.07, 0.05.", "The electrons with a U may settle in several states, and this is the lowest that a search found in this cell. The orbitals with a U have less symmetry than the starting structure, and the atoms were free to follow."]}, "run_times": {"relaxation_and_ground_state": ["The learned potential PET-OMat, first guess at the structure, which DFT may not use (6 atoms): 6 s on 4 vCPUs (AMD EPYC).", "Our DFT code, r²SCAN+U+rVV10 single point (6 atoms, 48 k-points, spin-polarised): 66 s on 4 vCPUs (Intel Xeon).", "Our DFT code, r²SCAN+U+rVV10 search for the lowest filling of the orbitals, 3 runs (spin-polarised, light settings): from 59 s (12 atoms, 8 k-points) to 3.7 min (6 atoms, 12 k-points) on 4 vCPUs (Intel Xeon), summing to 7.8 min.", "Our DFT code, r²SCAN+U+rVV10 single point, 18 runs: from 11 s (6 atoms, 54 k-points, light settings) to 74 s (6 atoms, 135 k-points, spin-polarised, light settings) on 4 vCPUs (Intel Xeon), summing to 7.5 min.", "Our DFT code, r²SCAN+U+rVV10 single point, 17 runs (12 atoms, spin-polarised, light settings): from 8 s (3×3×3 k-mesh) to 25 s (64 k-points) on 16 vCPUs, summing to 3.7 min.", "Our DFT code, r²SCAN+U+rVV10 relaxation, 6 runs (spin-polarised): from 9 s (6 atoms, 54 k-points, 2 steps) to 1.7 min (12 atoms, 120 k-points, 5 steps) on 16 vCPUs (Intel Xeon), summing to 4.6 min.", "Our DFT code, r²SCAN+U+rVV10 single point with band energies, 3 runs (12 atoms, spin-polarised): from 11 s (18 k-points, bands at 14 k-points) to 55 s (120 k-points, bands at 126 k-points) on 16 vCPUs (Intel Xeon), summing to 94 s.", "Our DFT code, r²SCAN+U+rVV10+SOC single point with band energies (12 atoms, 18 k-points, bands at 14 k-points): 69 s on 16 vCPUs (Intel Xeon).", "Together these used 4.0 vCPU-hours."]}}